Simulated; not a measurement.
{"material": "amorphous Al₆₀Mg₃₃Si₇ oxide", "nominal_atomic_percent": {"Al": 25.32, "Mg": 13.92, "O": 57.81, "Si": 2.95}, "how_its_cells_were_made": "The learned potential PET-MAD-S 1.6 cooled 6 melts of about 101 atoms (starting temperature 3000 to 3600 K) at 65 to 79 K/ps, with its pressure corrected to DFT's, to 45% of their starting temperature, and then to 300 K in a few ps. VASP, in r²SCAN+rVV10 without spin, then relaxed each glass's atoms and volume at 0 K. Springs kept the hot anions from pairing. So fast a quench leaves more disorder than a real glass has, and the composition may really crystallise or unmix.", "cell": "Number 6 of 6. One cell's values scatter about the glass's.", "atoms_in_the_cell": {"Al": 26, "Mg": 14, "O": 59, "Si": 3}, "structure": {"method": "A learned potential's quench, last relaxed in r²SCAN+rVV10 by our DFT code.", "cubic_cell_side_angstrom": 10.483, "positions_angstrom": {"Al": [[10.47, 2.87, 4.49], [1.83, 5.96, 0.56], [9.15, 1.34, 6.45], [9.5, 9.65, 1.61], [0.3, 5.69, 8.69], [9.45, 6.67, 0.42], [2.52, 3.46, 2.13], [7.03, 3.12, 6.71], [8.63, 3.95, 0.49], [7.76, 7.75, 7.3], [7.0, 1.08, 0.7], [1.45, 7.82, 3.58], [1.9, 10.31, 2.12], [5.6, 4.51, 4.85], [9.66, 2.79, 8.77], [8.14, 8.21, 4.22], [5.14, 2.81, 9.49], [1.71, 2.47, 6.98], [2.27, 3.33, 9.59], [4.49, 1.09, 3.11], [0.05, 10.33, 4.37], [5.62, 3.22, 1.84], [5.75, 9.74, 5.87], [4.43, 1.65, 6.23], [3.99, 10.37, 0.23], [0.06, 4.98, 2.99]], "Mg": [[5.91, 10.0, 8.66], [4.32, 6.14, 2.67], [9.55, 1.96, 1.98], [10.26, 8.36, 6.47], [3.44, 5.15, 7.75], [1.29, 8.68, 10.36], [1.31, 5.59, 5.71], [8.83, 5.32, 6.44], [2.76, 10.08, 5.32], [7.6, 0.74, 3.85], [6.59, 5.34, 9.16], [7.92, 4.87, 3.67], [0.75, 1.17, 10.37], [7.11, 7.1, 1.54]], "O": [[1.29, 8.62, 1.99], [0.27, 7.08, 9.77], [8.61, 7.51, 5.76], [2.94, 6.57, 6.38], [7.2, 4.54, 5.55], [5.41, 0.58, 7.15], [1.89, 5.07, 9.42], [9.57, 1.49, 3.89], [9.52, 2.36, 0.03], [7.72, 6.79, 3.3], [1.97, 2.67, 0.67], [5.99, 4.41, 3.1], [6.9, 9.47, 4.51], [0.33, 0.51, 1.72], [4.62, 0.61, 4.75], [5.25, 1.08, 10.19], [7.54, 1.66, 5.74], [3.65, 3.08, 8.58], [5.23, 7.01, 1.14], [9.11, 3.99, 2.23], [3.73, 10.44, 2.0], [7.5, 10.43, 9.75], [7.93, 5.66, 0.37], [6.4, 8.76, 7.23], [6.06, 1.46, 2.39], [2.78, 1.18, 6.54], [1.16, 8.77, 5.07], [4.25, 8.74, 5.69], [8.21, 0.41, 1.79], [9.69, 4.52, 9.42], [1.74, 0.35, 3.81], [0.28, 2.13, 6.02], [1.0, 2.44, 8.66], [4.78, 6.28, 9.06], [7.14, 2.9, 0.69], [2.29, 10.36, 10.42], [8.99, 8.78, 8.13], [3.19, 7.48, 3.73], [3.93, 2.73, 2.83], [1.11, 3.48, 3.22], [0.09, 6.23, 7.08], [4.92, 6.11, 4.76], [2.11, 4.1, 6.62], [9.31, 0.98, 8.23], [2.81, 7.35, 0.06], [0.8, 6.28, 3.92], [6.36, 3.45, 8.4], [4.74, 8.95, 9.93], [2.79, 5.17, 1.81], [8.72, 8.13, 1.02], [10.12, 9.9, 10.16], [7.74, 6.16, 7.92], [4.77, 3.77, 0.42], [5.11, 3.22, 5.93], [8.8, 3.24, 7.27], [0.23, 5.8, 1.38], [9.71, 10.23, 5.91], [9.47, 9.19, 3.41], [9.73, 4.47, 4.66]], "Si": [[8.95, 10.09, 9.06], [4.42, 7.34, 10.23], [3.83, 7.25, 5.24]]}}, "density": {"method": "The volume that VASP's r²SCAN+rVV10 gave after the learned potential's quench.", "known_error": "It was 4% from the measured density (root mean square) in 45 oxide glasses and dense films.", "g_per_cm3": 2.98}, "thermal_conductivity": {"method": "Calculated by the harmonic theory of Allen and Feldman, in r²SCAN+rVV10 without spin, by our plane-wave PAW DFT code. That relaxed the cell's atoms again at its volume, to 0.003 eV/Å, and found its force constants by perturbation theory, at 500 eV and Γ. They were interpolated to 4×4×4 wavevectors, with the long-ranged forces of the Born charges. A mode's diffusivity sums its couplings to the others by the heat flux, and we gave that sum's delta function a Gaussian's standard deviation of 1.4 meV, which is four spacings of the lower half of the modes. The modes have Bose–Einstein statistics, and the structure is frozen at every temperature. Anharmonicity, the long free paths of sound waves, any electrons' heat and a film's interfaces are left out.", "known_error": "It usually reads low, and it failed its check on films. For about 55 bulk oxide glasses at room temperature, it gave a median 0.8 of the measured value, and 0.65 to 1.1 for eight in ten. About a quarter of those were measured as diffusivities, which we multiplied by our own heat capacities. For 19 oxide and nitride films the median was 0.8 too, but that range was 0.5 to 1.6, and it predicted the changes between one laboratory's films no better than assuming none. In–Zn and In–Ga–Zn oxides read 0.45 to 0.75, and no oxide of Hf or Zr could be checked. Other temperatures are nearly unchecked, and the cold values can be much lower still, as Si₃N₄'s was at 100 K.", "cautions": ["Some of these results are doubtful; see the notes after them."], "at_300_k_w_per_m_k": 1.4, "along_x_y_and_z_at_300_k_w_per_m_k": [1.47, 1.33, 1.39], "by_temperature_w_per_m_k": {"100 K": 0.572, "150 K": 0.886, "200 K": 1.12, "250 K": 1.28, "300 K": 1.4, "400 K": 1.55, "500 K": 1.64, "600 K": 1.69}, "notes_on_the_results": {"cautions": ["In this cell, halving or doubling the Gaussian changes the value at 100 K by 10%."]}}, "dielectric_response": {"method": "Perturbation theory in r²SCAN+rVV10 by our DFT code, on a shifted 2×2×2 mesh, with the ions' part from the harmonic modes at Γ. One soft mode can dominate that part in a cell.", "known_error": "These weren't themselves checked against measurements. In 356 oxide cells both constants were a median 2% above those of a method in VASP, whose static constant erred by about 25% against measured oxides. That one was 1.6 to 1.8 times too high for five of nine films with much La or Zr, and only 0.4 to 0.6 of the four highest measured constants, those of Nb₂O₅, SrTa₂O₆, LaLuO₃ and a bismuth borate.", "electronic_dielectric_constant": 2.73, "static_dielectric_constant": 8.97, "mean_born_charges_e": {"Al": 2.67, "Mg": 2.01, "O": -1.81, "Si": 3.12}}, "run_times": ["r²SCAN+rVV10 relaxation, perturbation theory with a field and Allen–Feldman sums in our DFT code (102 atoms): 425 s on 16 vCPUs (AMD EPYC)."]}